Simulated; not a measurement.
{"formula": "U2RhSi3", "space_group": "P6/mmm", "property": "magnetic ground state among collinear orders", "method": {"name": "r²SCAN", "program": "dft", "known_error": "On compounds of Ce, Yb and the actinides in our tests, it told rightly whether a magnet has a net moment or is an antiferromagnet in 29 of 41, and gave moments to 30 of 43 that have no magnetic order."}, "notes": ["The moments are spins alone, and a site's is that within a sphere whose radius is about 0.4 of its atom's shortest bond.", "A label such as U1 counts that element's sites, in the structure's order.", "The values with spin–orbit coupling rest on a further run, with no atom moved and the spins started along c. All the others leave it out.", "A partly filled 5f shell has several states in r²SCAN, and a calculation can end in one that is up to 0.1 eV per atom above the lowest, with another gap and another ranking of the magnetic orders. In our tests, r²SCAN's volumes for metals with moments on uranium ran from 4% too small to 7% too large.", "The moments on uranium are the spins alone, without the orbital moment, which opposes the spin and is usually as large or larger. The real moments on uranium, and their order, may be quite different, and in many such metals they vanish.", "The fillings of the 5f orbitals in these states weren't compared, so some of the difference between them may not be a coupling of the spins.", "DFT can miss strong correlation in the 5f bands of uranium, so the real states at the Fermi level may be quite different.", "r²SCAN can give a metal moments that are too large, or that the real one lacks, and can choose the wrong order."], "caution": "Some of these results are doubtful; see the notes after them.", "values": {"magnetic_order": "antiferromagnetic", "kind_of_order_is_decided_in_this_method": true, "net_moment_μB_per_formula_unit": 0.0, "site_moments_μB": {"U1": [2.27, -2.27], "U2": [2.33, -2.33, 2.29, -2.29]}, "with_spin_orbit": {"sizes_of_spin_moments_μB": {"U": 2.13}}, "without_it_on_the_same_k_points": {"sizes_of_spin_moments_μB": {"U": 2.31}}, "list_of_orders": [{"order": "the ground state's order (spins opposed in all of the U1–U1 pairs at 3.94 Å and 2/3 of the U1–U2 pairs at 4.10 Å)", "energy_meV_per_magnetic_atom": -73}, {"order": "spins opposed in all of the U1–U1 pairs at 3.94 Å and 1/3 of the U1–U2 pairs at 4.10 Å", "energy_meV_per_magnetic_atom": -59}, {"order": "spins opposed in none of the U1–U1 pairs at 3.94 Å and all of the U1–U2 pairs at 4.10 Å", "energy_meV_per_magnetic_atom": -18.7}, {"order": "parallel spins", "energy_meV_per_magnetic_atom": 0}]}, "structure": {"cell": {"a": 8.132, "c": 4.059}, "sites": [["U", "1a", 0, 0, 0], ["U", "3f", 0.5, 0, 0], ["Rh", "2d", "1/3", "2/3", 0.5], ["Si", "6m", 0.1652, 0.3304, 0.5]], "relaxed_in": "r²SCAN", "starting_structure": "a calculated one from the Open Quantum Materials Database"}, "ground_state": {"method": "r²SCAN", "program": "dft", "energy_above_hull_meV_per_atom": 0}, "notes_on_the_results": {"notes": ["By their coarse meshes of k-points, the list's energies can be several meV off.", "Spins are opposed in all of the U1–U1 pairs at 4.06 Å and in 7/9 of the U2–U2 pairs at 4.06 Å.", "This is the lowest state found from nine collinear starts. The list's distances and energies, per U, are from rougher runs with fewer k-points, on the structure to which parallel spins first relaxed. With the two compared states relaxed and with the full k-points, this state lies 64 meV per U below parallel spins. The list leaves out further states, from +6.2 up.", "Parallel spins gain 17.1 meV per U by a distortion that changes the crystal's symmetry, to which an opposed order led, and the comparison allows for that. Much of that gain may come from another filling of the f orbitals, and not from the atoms' moves.", "In its magnetic order, a distortion shifts atoms by up to 0.02 Å, which is averaged out in the structure that is given."]}}